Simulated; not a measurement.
{"material": "amorphous SiO₂/largely crystalline HfO₂ with an oxide layer of Eu", "family": "dipole layers between amorphous silica and largely crystalline hafnia", "design": {"dopant": "Eu", "codopant": null, "share": 50}, "added_cations_1e14_per_cm2": {"Eu": 7.26}, "method": "Learned potentials made this structure. NEP89 quenched the two films, and PET-MAD relaxed them, and then, with every mass set to 25 u, melted the middle of the stack at 5000 K, held it at 3200 K for 4.5 ps, cooled it to 1400 K in 9 ps and then to 100 K, and relaxed it. r²SCAN in VASP at 420 eV (PAW, Γ point, dipole correction) then relaxed it for up to 12 steps, towards 0.12 eV/Å. Atoms tagged 0 stayed where the potentials put them, and those tagged 2 moved as one body. A threshold shift is the vacuum step of a blank, which is the same stack with a layer of HfO₂, less this stack's. The learned potential is poor for open 4f shells, so it melted Y in place of Eu, and only the DFT relaxation tells the two apart. There Eu is trivalent, with its 4f electrons held in the core, so their levels are left out of the gap. Our DFT code has no PAW file of Eu, Gd or Yb with 4f in the core, so VASP calculated these cells. The undoped ones are our DFT code's.", "check_against_measurements": "This method missed its check: for six elements, differences between mean shifts were 0.32 V off, where 0.25 was allowed and predicting no change gives 0.44. That supports a large change's direction, and not its size. The other quantities are unchecked. No measured shift was compared for Eu.", "limits": "There is no silicon channel, gate metal or fixed charge, and the layer was put at the interface by hand. The potentials have no explicit long-range electrostatics. PET-MAD's energies favour large dipoles more than r²SCAN's do, so it probably exaggerates differences between layers. The slab's free faces can set its gap. The melt's height is fixed by an assumed volume for each oxide, which the added thickness mostly repeats.", "note": "This is one small glass. Its step scatters from glass to glass by 0.6 to 1.2 V, depending on the layer, so only the mean of many is a prediction. A state's shares are of its weight inside VASP's PAW spheres, and another division would give other shares.", "zero_of_the_shifts": "The blank only adds HfO₂ to HfO₂, which should shift nothing, yet its vacuum step lies 0.26 ± 0.05 V from that of the stack with no layer, for an unknown cause. So the zero of these shifts is unsure by about that much, and those from the blank were mostly more negative than the measured ones.", "threshold_shift_of_all_cells_V": {"mean": -0.406, "standard_error": 0.071, "cells": 128, "mean_from_the_stack_with_no_layer": -0.141}, "r2SCAN": {"vacuum_step_hafnia_less_silica_eV": -1.563, "slab_gap_eV": 4.322, "highest_filled_state_shares": {"O": 0.99, "Si": 0.01, "Hf": 0.0, "Eu": 0.01}, "lowest_empty_state_shares": {"O": 0.17, "Si": 0.01, "Hf": 0.57, "Eu": 0.25}, "threshold_shift_V": -0.082, "largest_force_left_eV_per_angstrom": 0.191, "dopants": {"Eu": {"effective_coordination_number": 5.57, "oxygen_bond_angstrom": 2.3, "share_of_its_oxygens_on_Si": 0.17, "share_of_its_oxygens_on_Hf": 0.8}}, "Si_O_Si_bridges": 47, "oxygens_on_one_Si": 3, "O_O_bonds": 0}, "structure_from_the_learned_potentials": {"cell_angstrom": [10.5, 10.5, 29.0], "elements": "O Si Si O O Si Si O O Si O O Si O O O O O Si O O O O O O O O O Si O O Si O O O Si Si O O O Si O O O Si O O Si O O Si Si Si O Si O O O O Si O O Si Si Si O Si Si O O O O O O Hf O Hf Hf O O O O Hf Hf O Hf O O O O O O Hf Hf O O Hf Hf O O Hf O O Hf Hf O O O O Hf Hf O O Hf O O Hf O O O O O Hf O O Hf O Hf O Hf O O O O Hf O O O Hf O O O O Hf Eu O O O Eu Eu O Eu O O Eu O O O Eu O O Eu Eu O", "tags": "01110100000101101000111101010101000000001111011110100011100101011101100111221122212122111222121122112212222111121121112212121211122222121122112111111111111111111111", "positions_angstrom": [[0.079, 10.281, 7.557], [6.826, 2.94, 12.56], [6.568, 5.582, 10.845], [0.945, 3.635, 9.674], [1.404, 2.57, 7.353], [6.787, 3.265, 9.009], [5.028, 10.358, 6.921], [2.867, 2.865, 5.243], [10.083, 4.404, 7.577], [9.795, 4.608, 5.965], [2.537, 8.238, 8.326], [6.544, 4.808, 9.414], [1.362, 2.436, 5.732], [8.886, 8.596, 11.786], [4.428, 0.297, 10.834], [9.0, 10.304, 5.398], [7.599, 6.839, 10.529], [5.268, 10.115, 8.5], [1.043, 3.939, 8.153], [8.203, 4.44, 5.614], [8.644, 9.118, 9.134], [1.893, 9.46, 17.774], [0.045, 2.468, 11.608], [0.538, 8.627, 10.316], [4.459, 1.349, 6.618], [8.041, 1.944, 12.011], [0.972, 0.906, 5.341], [4.182, 8.204, 10.285], [0.024, 10.211, 5.92], [1.739, 4.376, 11.989], [4.045, 9.175, 6.388], [4.519, 1.912, 10.834], [6.815, 3.069, 7.397], [0.403, 8.743, 5.398], [2.076, 5.134, 7.758], [9.358, 0.05, 8.609], [3.682, 5.298, 7.98], [0.218, 3.483, 5.205], [10.279, 6.094, 5.516], [7.656, 1.917, 5.278], [3.694, 6.652, 10.683], [0.461, 9.023, 13.284], [6.912, 2.715, 14.154], [2.921, 2.362, 10.892], [0.621, 7.326, 6.138], [3.984, 5.441, 9.55], [5.304, 2.454, 12.162], [5.064, 9.536, 10.031], [6.545, 9.261, 10.66], [2.228, 7.192, 5.928], [0.05, 8.342, 11.888], [4.264, 2.882, 6.089], [7.805, 0.562, 6.143], [8.265, 0.832, 7.688], [9.135, 2.101, 10.805], [5.509, 2.404, 9.616], [5.2, 6.187, 11.455], [6.435, 10.212, 6.139], [4.238, 3.925, 7.346], [1.508, 5.85, 12.555], [4.31, 6.599, 7.227], [1.984, 6.635, 10.112], [3.308, 7.849, 6.937], [1.474, 3.109, 11.077], [1.231, 7.686, 9.108], [9.681, 0.819, 9.972], [7.058, 3.302, 5.826], [7.919, 8.446, 10.436], [2.969, 6.636, 12.316], [5.545, 3.432, 5.21], [0.199, 7.421, 7.723], [8.252, 2.91, 9.686], [9.787, 7.34, 20.171], [4.456, 0.47, 20.071], [4.212, 3.817, 22.269], [0.33, 3.82, 23.744], [5.823, 9.476, 16.265], [6.118, 5.467, 16.24], [5.627, 5.572, 21.786], [3.097, 5.567, 21.981], [2.771, 0.316, 23.792], [4.534, 9.247, 18.036], [6.875, 2.066, 23.37], [0.704, 5.603, 19.697], [8.349, 5.568, 21.982], [6.876, 9.066, 23.37], [9.827, 5.757, 18.159], [1.811, 0.377, 19.872], [9.715, 7.451, 15.662], [8.021, 7.316, 23.794], [5.58, 3.82, 23.742], [5.624, 2.07, 21.784], [3.172, 3.809, 18.571], [1.626, 9.065, 23.371], [7.08, 0.606, 19.339], [9.754, 3.871, 19.994], [1.626, 5.566, 23.372], [4.213, 7.318, 22.271], [7.297, 8.889, 17.754], [9.626, 3.933, 16.247], [1.626, 2.066, 23.37], [0.33, 0.32, 23.743], [2.163, 7.347, 15.98], [9.463, 3.817, 22.27], [9.462, 7.319, 22.27], [0.329, 7.322, 23.746], [0.375, 2.071, 21.786], [7.293, 5.819, 17.921], [9.766, 0.285, 19.981], [8.539, 7.366, 18.537], [5.865, 5.634, 19.686], [3.098, 9.066, 21.982], [1.773, 3.82, 20.017], [8.585, 4.02, 18.134], [8.021, 0.316, 23.792], [1.991, 2.148, 18.063], [8.606, 0.148, 17.966], [4.483, 3.844, 20.175], [2.771, 7.314, 23.794], [3.098, 2.069, 21.981], [4.537, 7.207, 20.059], [8.348, 9.068, 21.982], [3.244, 0.413, 18.322], [2.772, 3.816, 23.795], [1.92, 5.274, 17.886], [9.462, 0.318, 22.268], [9.848, 8.952, 18.106], [5.854, 2.118, 19.709], [4.59, 2.244, 18.054], [4.211, 0.318, 22.269], [5.579, 0.321, 23.742], [0.377, 5.572, 21.787], [8.348, 2.068, 21.98], [5.579, 7.32, 23.745], [0.727, 9.143, 19.626], [0.376, 9.07, 21.786], [1.755, 7.36, 19.592], [7.182, 6.01, 14.738], [6.876, 5.566, 23.371], [5.626, 9.07, 21.787], [7.155, 7.255, 19.958], [7.022, 3.774, 19.548], [8.022, 3.816, 23.794], [0.507, 2.061, 19.607], [8.61, 2.167, 15.52], [0.174, 6.694, 12.158], [4.331, 0.354, 16.028], [1.532, 5.578, 14.157], [0.594, 9.101, 15.798], [5.93, 9.114, 19.668], [9.347, 2.086, 18.15], [3.588, 6.402, 14.59], [7.097, 4.451, 11.956], [4.636, 5.339, 18.066], [3.297, 7.354, 17.934], [5.016, 7.31, 16.123], [4.552, 4.498, 15.388], [9.662, 0.288, 16.12], [0.459, 5.673, 16.1], [7.026, 3.518, 16.74], [6.758, 9.045, 14.625], [5.353, 2.283, 15.851], [8.227, 7.692, 14.06], [7.031, 0.772, 16.528]]}, "structure_after_r2SCAN": {"cell_angstrom": [10.5, 10.5, 29.0], "elements": "O Si Si O O Si Si O O Si O O Si O O O O O Si O O O O O O O O O Si O O Si O O O Si Si O O O Si O O O Si O O Si O O Si Si Si O Si O O O O Si O O Si Si Si O Si Si O O O O O O Hf O Hf Hf O O O O Hf Hf O Hf O O O O O O Hf Hf O O Hf Hf O O Hf O O Hf Hf O O O O Hf Hf O O Hf O O Hf O O O O O Hf O O Hf O Hf O Hf O O O O Hf O O O Hf O O O O Hf Eu O O O Eu Eu O Eu O O Eu O O O Eu O O Eu Eu O", "tags": "01110100000101101000111101010101000000001111011110100011100101011101100111221122212122111222121122112212222111121121112212121211122222121122112111111111111111111111", "positions_angstrom": [[0.079, 10.281, 7.557], [6.889, 3.139, 12.427], [6.65, 5.717, 10.662], [1.016, 3.725, 9.695], [1.404, 2.57, 7.353], [6.818, 3.343, 8.982], [5.028, 10.358, 6.921], [2.867, 2.865, 5.243], [10.083, 4.404, 7.577], [9.795, 4.608, 5.965], [2.537, 8.238, 8.326], [6.575, 4.917, 9.245], [1.362, 2.436, 5.732], [8.909, 8.704, 11.682], [4.484, 0.422, 10.847], [9.0, 10.304, 5.398], [7.721, 6.904, 10.335], [5.268, 10.115, 8.5], [1.043, 3.939, 8.153], [8.203, 4.44, 5.614], [8.641, 9.141, 9.068], [2.224, 10.411, 17.621], [0.061, 2.541, 11.584], [0.564, 8.709, 10.231], [4.459, 1.349, 6.618], [8.045, 2.05, 11.962], [0.972, 0.906, 5.341], [4.132, 8.344, 10.257], [0.024, 10.211, 5.92], [1.638, 4.494, 12.119], [4.045, 9.175, 6.388], [4.55, 2.043, 10.877], [6.815, 3.069, 7.397], [0.403, 8.743, 5.398], [2.076, 5.134, 7.758], [9.358, 0.05, 8.609], [3.682, 5.298, 7.98], [0.218, 3.483, 5.205], [10.279, 6.094, 5.516], [7.656, 1.917, 5.278], [3.753, 6.75, 10.582], [0.371, 9.349, 13.133], [7.06, 3.293, 13.999], [2.962, 2.517, 10.995], [0.621, 7.326, 6.138], [3.98, 5.458, 9.545], [5.355, 2.606, 12.189], [5.074, 9.633, 10.041], [6.549, 9.295, 10.651], [2.228, 7.192, 5.928], [0.076, 8.498, 11.798], [4.264, 2.882, 6.089], [7.805, 0.562, 6.143], [8.265, 0.832, 7.688], [9.156, 2.163, 10.769], [5.544, 2.527, 9.658], [5.32, 6.386, 11.267], [6.435, 10.212, 6.139], [4.238, 3.925, 7.346], [1.654, 6.044, 12.542], [4.31, 6.599, 7.227], [1.971, 6.652, 10.081], [3.308, 7.849, 6.937], [1.492, 3.246, 11.13], [1.222, 7.694, 9.078], [9.672, 0.849, 9.966], [7.058, 3.302, 5.826], [7.925, 8.502, 10.368], [3.102, 6.76, 12.159], [5.545, 3.432, 5.21], [0.199, 7.421, 7.723], [8.292, 2.984, 9.641], [10.101, 8.366, 19.949], [4.767, 1.487, 19.894], [4.544, 4.824, 22.065], [0.662, 4.827, 23.54], [6.078, 10.481, 16.111], [6.406, 6.422, 16.084], [5.959, 6.579, 21.582], [3.43, 6.574, 21.777], [3.104, 1.323, 23.588], [4.851, 10.263, 17.881], [7.208, 3.074, 23.166], [1.031, 6.598, 19.538], [8.681, 6.575, 21.778], [7.208, 10.073, 23.166], [10.142, 6.663, 18.055], [2.118, 1.374, 19.675], [9.847, 8.381, 15.888], [8.353, 8.323, 23.59], [5.913, 4.827, 23.538], [5.957, 3.077, 21.58], [3.482, 4.792, 18.416], [1.959, 10.072, 23.167], [7.402, 1.648, 19.16], [10.063, 4.822, 19.827], [1.958, 6.573, 23.168], [4.545, 8.325, 22.067], [7.641, 9.867, 17.513], [9.853, 4.902, 16.096], [1.958, 3.074, 23.166], [0.663, 1.327, 23.539], [2.418, 8.269, 15.703], [9.796, 4.824, 22.066], [9.795, 8.326, 22.066], [0.662, 8.329, 23.542], [0.708, 3.078, 21.582], [7.647, 6.787, 17.661], [10.085, 1.304, 19.833], [8.927, 8.34, 18.219], [6.216, 6.627, 19.49], [3.431, 10.073, 21.778], [2.085, 4.809, 19.843], [8.874, 4.985, 17.956], [8.354, 1.323, 23.588], [2.286, 3.149, 17.885], [8.881, 1.155, 17.788], [4.793, 4.831, 19.997], [3.103, 8.321, 23.59], [3.43, 3.076, 21.777], [4.879, 8.176, 19.869], [8.68, 10.075, 21.778], [3.558, 1.403, 18.157], [3.104, 4.824, 23.591], [2.251, 6.275, 17.749], [9.794, 1.325, 22.064], [10.177, 10.018, 17.958], [6.141, 3.118, 19.524], [4.861, 3.217, 17.91], [4.544, 1.325, 22.065], [5.912, 1.329, 23.538], [0.71, 6.579, 21.583], [8.681, 3.076, 21.776], [5.912, 8.328, 23.541], [1.037, 10.137, 19.479], [0.709, 10.078, 21.582], [2.056, 8.358, 19.435], [7.396, 6.931, 14.519], [7.209, 6.573, 23.167], [5.959, 10.078, 21.583], [7.53, 8.184, 19.663], [7.311, 4.768, 19.335], [8.354, 4.823, 23.59], [0.807, 3.056, 19.426], [8.873, 3.112, 15.307], [0.316, 6.906, 12.196], [4.516, 1.282, 15.911], [1.879, 6.032, 14.147], [0.862, 10.029, 15.791], [6.323, 10.091, 19.473], [9.659, 3.059, 17.945], [3.867, 7.26, 14.346], [7.174, 4.576, 11.722], [4.983, 6.285, 17.894], [3.631, 8.327, 17.742], [5.325, 8.266, 15.972], [4.803, 5.457, 15.254], [9.885, 1.215, 15.922], [0.756, 6.575, 15.985], [7.289, 4.484, 16.538], [6.924, 10.091, 14.435], [5.524, 3.252, 15.666], [8.476, 8.711, 14.048], [7.273, 1.725, 16.428]]}, "run_times": ["melt and quench of 2 cells with the learned potential PET-MAD, 64 runs (164 atoms): 2,331 to 5,099 s each on 4 vCPUs (AMD EPYC, Intel Xeon).", "r²SCAN relaxation in VASP, 128 runs (164 atoms): 930 to 4,250 s each on 16 vCPUs (AMD EPYC, Intel Xeon).", "HSE06 single point in VASP, 4 runs (164 atoms): 1,273 to 1,551 s each on 16 vCPUs (AMD EPYC)."]}